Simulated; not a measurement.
{"formula": "K2BaS12O12", "space_group": "P2/c", "property": "band gap", "method": {"name": "HSE06, without phonons or spin–orbit coupling, but for the values that name the coupling", "program": "dft", "known_error": "In our tests on 150 semiconductors to which it gave 1 to 4 eV, HSE06 missed the measured gap by 0.3 eV on average, and was up to about 1 eV too narrow in ionic ones."}, "notes": ["HSE06's band edges were sought on its k-mesh, at points where the ground state's bands lie at or near their edges, and where its own levels pointed to a narrower gap. So a place that symmetry doesn't fix is usually taken from those bands, and is only rough.", "Coordinates of k are in the reciprocal axes of the conventional cell."], "values": {"band_gap_eV": 3.95, "gap_type": "indirect", "valence_top_at": "near k = (0.33, 0, −0.5)", "conduction_bottom_at": "zone-boundary point k = (0, 0.5, 0)", "least_direct_gap_eV": 3.99, "least_direct_gap_at": "near k = (0.56, 0.5, −0.17)", "band_gap_with_spin_orbit_eV": 3.95}, "structure": {"cell": {"a": 11.689, "b": 10.979, "c": 9.188, "beta": 111.74}, "sites": [["K", "2a", 0, 0, 0], ["K", "2f", 0.5, 0.445, 0.25], ["Ba", "2f", 0.5, 0.0146, 0.25], ["S", "4g", 0.1021, 0.3458, 0.9554], ["S", "4g", 0.154, 0.4171, 0.1792], ["S", "4g", 0.1701, 0.2849, 0.3411], ["S", "4g", 0.2481, 0.1047, 0.9264], ["S", "4g", 0.2532, 0.2987, 0.9074], ["S", "4g", 0.3665, 0.273, 0.4597], ["O", "4g", 0.1392, 0.0635, 0.7985], ["O", "4g", 0.2449, 0.0767, 0.08], ["O", "4g", 0.3662, 0.0713, 0.9159], ["O", "4g", 0.3737, 0.188, 0.5841], ["O", "4g", 0.407, 0.3965, 0.5103], ["O", "4g", 0.4176, 0.2283, 0.3468]], "relaxed_in": "r²SCAN", "starting_structure": "a measured one from the Crystallography Open Database"}, "ground_state": {"method": "r²SCAN", "program": "dft", "energy_above_hull_meV_per_atom": 47, "band_gap_eV": 3.08, "magnetic_order": "none"}, "notes_on_the_results": {"notes": ["Spin–orbit coupling doesn't change the gap in r²SCAN on this structure, and so is taken not to change HSE06's."]}, "run_times": {"this_property": ["HSE06 single point with band energies (54 atoms, 6 k-points, bands at 9 k-points): 46 s on 32 vCPUs (AMD EPYC).", "r²SCAN+SOC single point with band energies (54 atoms, 12 k-points, with a search for the band edges over many further k-points): 80 s on 16 vCPUs (AMD EPYC).", "Together these used 46 vCPU-minutes.", "Of these, the runs added for a study of the band edges with spin–orbit coupling (methods run: r²SCAN+SOC) used 21 vCPU-minutes.", "A calculation may also rest on runs that weren't added for it."]}}